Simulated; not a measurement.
{"series": "Permittivity and gap: a (hkl) superlattice of rutile TiO₂ and HfO₂, with 1 and 1 planes of cations in turn, stress-free", "what_changes": "the layers' plane", "about": "These values are gathered from the members' own records, and the series may have further members that aren't given here. A pair of members is compared in the methods that have both. The methods disagree on it if two put it in opposite orders, each by more than any stated margin, and it's otherwise too close to tell if one is within that margin. Signs are counted likewise. A percentage is null where the mean size is within the margin. Agreement between methods doesn't show that they're right.", "quantities": [{"quantity": "1000 over the static permittivity normal to the layers", "methods_and_checks": ["DFT in VASP at 0 K, in small ordered cells, from structures that the learned potential PET-MAD proposed. Each functional has its own relaxations. A ferroelectric cell's permittivity is that of one frozen domain. So a dopant or strain that makes it more polar can lower it here, and yet raise it at room temperature, by bringing the Curie point nearer. No such permittivity has a check against measurements. Of the checks against measurements that bear on such cells, r²SCAN+rVV10 passed 1 and missed 2, as the members' records say. None was of a superlattice. Undoped rutile TiO₂ is much too soft here. Its permittivity in r²SCAN+rVV10 is about 270 along a and 440 along c, against a measured 90 and 167 at room temperature, and 115 and 251 at 4 K (Samara and Peercy). So it probably turns polar too readily with strain or dopants. In PBEsol even the stress-free crystal distorts, by its vibration at (½, ½, ¼), which the real one doesn't."], "members": [{"member": "(001)", "note": "By formal charges, its ions' shifts give a polarisation in µC/cm² of 20.5 in r²SCAN+rVV10, 22.5 in PBEsol and 19.3 in the LDA. Its own record lists a doubt.", "r²SCAN+rVV10": 33.0, "PBEsol": 34.8, "LDA": 30.1}, {"member": "(100)", "note": "By formal charges, its ions' shifts give a polarisation in µC/cm² of 20.5 in r²SCAN+rVV10, 22.5 in PBEsol and 19.3 in the LDA. Its own record lists a doubt.", "r²SCAN+rVV10": 27.6, "PBEsol": 26.4, "LDA": 26.6}, {"member": "(101)", "note": "By formal charges, its ions' shifts give a polarisation in µC/cm² of 14.4 in r²SCAN+rVV10, 15.9 in PBEsol and 13 in the LDA. Its own record lists a doubt.", "r²SCAN+rVV10": 21.1, "PBEsol": 19.3, "LDA": 19.9}, {"member": "(110)", "note": "By formal charges, its ions' shifts give a polarisation in µC/cm² of 18.4 in r²SCAN+rVV10, 19.4 in PBEsol and 18.8 in the LDA. Its own record lists a doubt.", "r²SCAN+rVV10": 23.8, "PBEsol": 21.9, "LDA": 22.3}], "agreement": {"margin": 0.5, "all methods": {"on_each_member's_sign": {"agree": 4, "disagree": 0}, "on_each_pair's_order": {"agree": 6, "disagree": 0}}, "PBEsol against r²SCAN+rVV10": {"on_each_member's_sign": {"agree": 4, "disagree": 0}, "on_each_pair's_order": {"agree": 6, "disagree": 0}, "mean_difference": -0.775, "mean_absolute_difference_as_percent_of_the_mean_size": 6.4, "mean_absolute_difference_in_changes_between_members_as_percent_of_their_mean_size": 29.6}, "LDA against r²SCAN+rVV10": {"on_each_member's_sign": {"agree": 4, "disagree": 0}, "on_each_pair's_order": {"agree": 6, "disagree": 0}, "mean_difference": -1.65, "mean_absolute_difference_as_percent_of_the_mean_size": 6.3, "mean_absolute_difference_in_changes_between_members_as_percent_of_their_mean_size": 15.2}}}, {"quantity": "1000 over the mean static permittivity", "methods_and_checks": ["DFT in VASP at 0 K, in small ordered cells, from structures that the learned potential PET-MAD proposed. Each functional has its own relaxations. A ferroelectric cell's permittivity is that of one frozen domain. So a dopant or strain that makes it more polar can lower it here, and yet raise it at room temperature, by bringing the Curie point nearer. No such permittivity has a check against measurements. Of the checks against measurements that bear on such cells, r²SCAN+rVV10 passed 1 and missed 2, as the members' records say. None was of a superlattice. Undoped rutile TiO₂ is much too soft here. Its permittivity in r²SCAN+rVV10 is about 270 along a and 440 along c, against a measured 90 and 167 at room temperature, and 115 and 251 at 4 K (Samara and Peercy). So it probably turns polar too readily with strain or dopants. In PBEsol even the stress-free crystal distorts, by its vibration at (½, ½, ¼), which the real one doesn't."], "members": [{"member": "(001)", "note": "By formal charges, its ions' shifts give a polarisation in µC/cm² of 20.5 in r²SCAN+rVV10, 22.5 in PBEsol and 19.3 in the LDA. Its own record lists a doubt.", "r²SCAN+rVV10": 29.2, "PBEsol": 28.7, "LDA": 27.7}, {"member": "(100)", "note": "By formal charges, its ions' shifts give a polarisation in µC/cm² of 20.5 in r²SCAN+rVV10, 22.5 in PBEsol and 19.3 in the LDA. Its own record lists a doubt.", "r²SCAN+rVV10": 29.2, "PBEsol": 28.7, "LDA": 27.7}, {"member": "(101)", "note": "By formal charges, its ions' shifts give a polarisation in µC/cm² of 14.4 in r²SCAN+rVV10, 15.9 in PBEsol and 13 in the LDA. Its own record lists a doubt.", "r²SCAN+rVV10": 22.3, "PBEsol": 23.1, "LDA": 19.4}, {"member": "(110)", "note": "By formal charges, its ions' shifts give a polarisation in µC/cm² of 18.4 in r²SCAN+rVV10, 19.4 in PBEsol and 18.8 in the LDA. Its own record lists a doubt.", "r²SCAN+rVV10": 15.6, "PBEsol": 14.5, "LDA": 15.6}], "agreement": {"margin": 0.4, "all methods": {"on_each_member's_sign": {"agree": 4, "disagree": 0}, "on_each_pair's_order": {"agree": 5, "disagree": 0, "too_close_to_tell": 1}}, "PBEsol against r²SCAN+rVV10": {"on_each_member's_sign": {"agree": 4, "disagree": 0}, "on_each_pair's_order": {"agree": 5, "disagree": 0, "too_close_to_tell": 1}, "mean_difference": -0.325, "mean_absolute_difference_as_percent_of_the_mean_size": 3.0, "mean_absolute_difference_in_changes_between_members_as_percent_of_their_mean_size": 11.9}, "LDA against r²SCAN+rVV10": {"on_each_member's_sign": {"agree": 4, "disagree": 0}, "on_each_pair's_order": {"agree": 5, "disagree": 0, "too_close_to_tell": 1}, "mean_difference": -1.48, "mean_absolute_difference_as_percent_of_the_mean_size": 6.1, "mean_absolute_difference_in_changes_between_members_as_percent_of_their_mean_size": 18.2}}}, {"quantity": "the permittivity between fields of ±1 MV/cm normal to the layers", "methods_and_checks": ["DFT in VASP at 0 K, in small ordered cells, from structures that the learned potential PET-MAD proposed. Each functional has its own relaxations. Of the checks against measurements that bear on such cells, r²SCAN+rVV10 passed none and missed 1, as the members' records say. None was of a superlattice."], "members": [{"member": "(001)", "note": "Its own record lists a doubt.", "r²SCAN+rVV10": 30.3, "PBEsol": 28.7, "LDA": 33.2}, {"member": "(100)", "note": "Its own record lists a doubt.", "r²SCAN+rVV10": 36.2, "PBEsol": 37.8, "LDA": 37.6}, {"member": "(101)", "note": "Its own record lists a doubt.", "r²SCAN+rVV10": 47.3, "PBEsol": 51.6, "LDA": 50.1}, {"member": "(110)", "note": "Its own record lists a doubt.", "r²SCAN+rVV10": 41.9, "PBEsol": 45.6, "LDA": 44.5}], "agreement": {"margin": 1.4, "all methods": {"on_each_member's_sign": {"agree": 4, "disagree": 0}, "on_each_pair's_order": {"agree": 6, "disagree": 0}}, "PBEsol against r²SCAN+rVV10": {"on_each_member's_sign": {"agree": 4, "disagree": 0}, "on_each_pair's_order": {"agree": 6, "disagree": 0}, "mean_difference": 2.0, "mean_absolute_difference_as_percent_of_the_mean_size": 7.2, "mean_absolute_difference_in_changes_between_members_as_percent_of_their_mean_size": 34.9}, "LDA against r²SCAN+rVV10": {"on_each_member's_sign": {"agree": 4, "disagree": 0}, "on_each_pair's_order": {"agree": 6, "disagree": 0}, "mean_difference": 2.43, "mean_absolute_difference_as_percent_of_the_mean_size": 6.2, "mean_absolute_difference_in_changes_between_members_as_percent_of_their_mean_size": 8.3}}}, {"quantity": "the gap, in eV", "methods_and_checks": ["DFT in VASP at 0 K, in small ordered cells, from structures that the learned potential PET-MAD proposed. Each functional has its own relaxations, but for the hybrids and any G₀W₀, which are on the r²SCAN+rVV10 structures. Of the checks against measurements that bear on such cells, HSE06 passed 1 and missed none, as the members' records say. None was of a superlattice."], "members": [{"member": "(001)", "note": "Its own record lists a doubt.", "r²SCAN+rVV10": 3.02, "PBEsol": 2.67, "LDA": 2.56, "HSE06": 4.24, "dielectric-dependent hybrid": 4.25}, {"member": "(100)", "note": "Its own record lists a doubt.", "r²SCAN+rVV10": 3.02, "PBEsol": 2.67, "LDA": 2.56, "HSE06": 4.24, "dielectric-dependent hybrid": 4.25, "G₀W₀": 4.68}, {"member": "(101)", "note": "Its own record lists a doubt.", "r²SCAN+rVV10": 2.87, "PBEsol": 2.54, "LDA": 2.42, "HSE06": 4.1, "dielectric-dependent hybrid": 4.08}, {"member": "(110)", "note": "Its own record lists a doubt.", "r²SCAN+rVV10": 2.75, "PBEsol": 2.38, "LDA": 2.33, "HSE06": 4.0, "dielectric-dependent hybrid": 4.04}], "agreement": {"margin": 0.02, "all methods": {"on_each_member's_sign": {"agree": 4, "disagree": 0}, "on_each_pair's_order": {"agree": 5, "disagree": 0, "too_close_to_tell": 1}}, "PBEsol against r²SCAN+rVV10": {"on_each_member's_sign": {"agree": 4, "disagree": 0}, "on_each_pair's_order": {"agree": 5, "disagree": 0, "too_close_to_tell": 1}, "mean_difference": -0.35, "mean_absolute_difference_as_percent_of_the_mean_size": 12.0, "mean_absolute_difference_in_changes_between_members_as_percent_of_their_mean_size": 12.5}, "LDA against r²SCAN+rVV10": {"on_each_member's_sign": {"agree": 4, "disagree": 0}, "on_each_pair's_order": {"agree": 5, "disagree": 0, "too_close_to_tell": 1}, "mean_difference": -0.448, "mean_absolute_difference_as_percent_of_the_mean_size": 15.4, "mean_absolute_difference_in_changes_between_members_as_percent_of_their_mean_size": 13.5}, "HSE06 against r²SCAN+rVV10": {"on_each_member's_sign": {"agree": 4, "disagree": 0}, "on_each_pair's_order": {"agree": 5, "disagree": 0, "too_close_to_tell": 1}, "mean_difference": 1.23, "mean_absolute_difference_as_percent_of_the_mean_size": 42.2, "mean_absolute_difference_in_changes_between_members_as_percent_of_their_mean_size": 10.4}, "dielectric-dependent hybrid against r²SCAN+rVV10": {"on_each_member's_sign": {"agree": 4, "disagree": 0}, "on_each_pair's_order": {"agree": 5, "disagree": 0, "too_close_to_tell": 1}, "mean_difference": 1.24, "mean_absolute_difference_as_percent_of_the_mean_size": 42.5, "mean_absolute_difference_in_changes_between_members_as_percent_of_their_mean_size": 25.0}}}]}